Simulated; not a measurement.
{"material": "amorphous SiO₂/largely crystalline HfO₂ with an oxide layer of 75% Ti and 25% Ho", "family": "dipole layers between amorphous silica and largely crystalline hafnia", "design": {"dopant": "Ho", "codopant": "Ti", "share": 75}, "added_cations_1e14_per_cm2": {"Ho": 1.81, "Ti": 5.44}, "method": "Learned potentials made this structure. NEP89 quenched the two films, and PET-MAD relaxed them, and then, with every mass set to 25 u, melted the middle of the stack at 5000 K, held it at 3200 K for 4.5 ps, cooled it to 1400 K in 9 ps and then to 100 K, and relaxed it. r²SCAN in our DFT code at 500 eV (PAW, Γ point, dipole correction) then relaxed it for up to 12 steps, towards 0.12 eV/Å. Atoms tagged 0 stayed where the potentials put them, and those tagged 2 moved as one body. The undoped stacks' and crystalline oxides' values were calculated beforehand in our DFT code, with the same PAW files. A threshold shift is the vacuum step of a blank, which is the same stack with a layer of HfO₂, less this stack's. The learned potential is poor for open 4f shells, so it melted Y in place of Ho, and only the DFT relaxation tells the two apart. There Ho is trivalent, with its 4f electrons held in the core, so their levels are left out of the gap.", "check_against_measurements": "This method missed its check: for six elements, differences between mean shifts were 0.32 V off, where 0.25 was allowed and predicting no change gives 0.44. That supports a large change's direction, and not its size. The other quantities are unchecked. No measured shift was compared for Ho. Measured with Ti alone, in other stacks: about +0.25 V for 1 nm of its oxide (Maeng et al., Applied Physics Letters 96, 082905, 2010).", "limits": "There is no silicon channel, gate metal or fixed charge, and the layer was put at the interface by hand. The potentials have no explicit long-range electrostatics. PET-MAD's energies favour large dipoles more than r²SCAN's do, so it probably exaggerates differences between layers. The slab's free faces can set its gap. The melt's height is fixed by an assumed volume for each oxide, which the added thickness mostly repeats.", "note": "This is one small glass. Its step scatters from glass to glass by 0.6 to 1.2 V, depending on the layer, so only the mean of many is a prediction. A state's shares are as our DFT code divides it among the atoms, and another division would give other shares.", "caution": "Some of these results are doubtful; see the notes after them.", "zero_of_the_shifts": "The blank only adds HfO₂ to HfO₂, which should shift nothing, yet its vacuum step lies 0.26 ± 0.05 V from that of the stack with no layer, for an unknown cause. So the zero of these shifts is unsure by about that much, and those from the blank were mostly more negative than the measured ones. This layer's mean shift is negative from the blank and positive from the stack with no layer, so the calculation doesn't show which way it moves a threshold.", "threshold_shift_of_all_cells_V": {"mean": -0.212, "standard_error": 0.063, "cells": 127, "mean_from_the_stack_with_no_layer": 0.057}, "r2SCAN": {"vacuum_step_hafnia_less_silica_eV": -2.314, "slab_gap_eV": 3.152, "highest_filled_state_shares": {"O": 0.95, "Si": 0.03, "Hf": 0.0, "Ti": 0.0, "Ho": 0.01}, "lowest_empty_state_shares": {"O": 0.22, "Si": 0.0, "Hf": 0.05, "Ti": 0.73, "Ho": 0.0}, "threshold_shift_V": 1.212, "largest_force_left_eV_per_angstrom": 0.052, "dopants": {"Ho": {"effective_coordination_number": 4.77, "oxygen_bond_angstrom": 2.196, "share_of_its_oxygens_on_Si": 0.4, "share_of_its_oxygens_on_Hf": 0.4}, "Ti": {"effective_coordination_number": 4.17, "oxygen_bond_angstrom": 1.844, "share_of_its_oxygens_on_Si": 0.48, "share_of_its_oxygens_on_Hf": 0.52}}, "Si_O_Si_bridges": 38, "oxygens_on_one_Si": 20, "O_O_bonds": 0}, "structure_from_the_learned_potentials": {"cell_angstrom": [10.5, 10.5, 29.0], "elements": "O Si O Si O O Si Si O Si O Si O O O O Si O O O O Si Si O O O Si O O O O O Si O O O O Si O O O O Si O O Si Si Si O O O Si O O Si O O O O O O Si Si O O O O O Si Si Si Si O O O O O Hf O Hf O Hf O O O O Hf O O O Hf O O O Hf Hf O O O O O Hf O O O Hf O O O O O Hf Hf Hf Hf Hf Hf O O Hf O O O O Hf Hf O Hf O O Hf O Hf O O O O Hf Hf Hf O O O O O Ti O O O O Ti O O O O O O O Ho Ti Ho Ti O Ti Ti O O", "tags": "11000111100000111010100001100110101010001001010000001100100111111111110012121112111122121221121111122122122212211212212221221212222211112212121111111111111111111111111", "positions_angstrom": [[4.285, 0.116, 14.652], [6.402, 3.433, 14.947], [5.775, 4.204, 5.543], [0.482, 7.724, 6.186], [7.397, 4.171, 7.553], [2.866, 3.543, 9.911], [5.493, 0.0, 10.763], [4.454, 7.944, 11.761], [7.725, 3.221, 12.022], [7.151, 4.893, 6.106], [1.87, 5.605, 8.422], [2.647, 4.184, 8.432], [4.549, 8.046, 6.444], [10.038, 4.964, 7.418], [6.856, 2.598, 9.619], [7.073, 5.102, 10.213], [6.442, 6.505, 9.804], [0.224, 9.252, 5.642], [7.649, 7.616, 9.654], [6.677, 8.81, 7.557], [5.676, 1.216, 11.778], [1.114, 0.074, 6.095], [10.056, 5.0, 5.787], [2.691, 8.866, 8.348], [0.391, 0.531, 7.463], [3.677, 7.402, 13.066], [3.516, 3.952, 11.353], [0.072, 7.45, 7.762], [1.223, 1.496, 5.314], [10.21, 6.036, 9.927], [7.786, 2.602, 15.299], [8.544, 4.627, 5.282], [2.876, 9.534, 9.796], [0.797, 4.043, 5.306], [2.9, 3.205, 12.664], [3.434, 2.932, 5.598], [6.786, 10.104, 9.897], [5.918, 7.465, 7.075], [4.088, 4.281, 7.697], [10.306, 6.548, 5.304], [0.224, 3.284, 13.809], [8.363, 1.619, 7.648], [0.286, 5.98, 8.442], [3.041, 5.5, 11.502], [2.669, 10.062, 6.148], [7.343, 7.873, 16.362], [9.507, 0.617, 8.27], [7.537, 9.067, 8.903], [5.611, 6.534, 8.368], [2.092, 7.518, 6.134], [8.942, 9.605, 8.375], [4.738, 3.371, 6.5], [5.389, 2.296, 14.271], [9.853, 1.006, 9.802], [7.131, 2.637, 8.038], [1.788, 3.089, 7.56], [2.166, 1.88, 15.23], [5.706, 2.26, 7.271], [6.842, 6.506, 6.138], [5.258, 9.372, 12.044], [4.183, 0.022, 9.827], [0.06, 0.001, 10.9], [6.694, 3.645, 10.872], [5.517, 6.977, 11.054], [5.123, 3.823, 11.294], [3.273, 8.285, 10.728], [1.6, 10.213, 16.342], [1.603, 10.303, 10.373], [0.968, 1.226, 16.148], [2.403, 6.421, 12.663], [1.808, 2.898, 5.922], [3.081, 8.616, 6.782], [1.939, 4.245, 16.049], [2.015, 9.01, 23.714], [7.45, 6.658, 17.436], [5.515, 9.008, 23.71], [5.419, 3.636, 16.239], [0.264, 6.484, 19.544], [1.831, 7.845, 19.668], [3.766, 2.61, 23.276], [2.003, 5.34, 20.053], [3.714, 1.564, 19.579], [7.835, 0.728, 18.132], [9.312, 7.899, 19.34], [3.768, 4.08, 21.885], [7.267, 4.079, 21.894], [5.334, 4.14, 18.256], [2.024, 6.567, 23.658], [0.428, 5.324, 17.933], [0.264, 4.083, 21.897], [7.264, 2.606, 23.28], [7.486, 7.465, 14.833], [5.362, 0.237, 19.958], [9.014, 6.566, 23.665], [3.568, 6.684, 19.587], [1.954, 4.009, 18.057], [3.609, 0.296, 17.856], [0.039, 10.162, 18.334], [9.955, 0.769, 15.601], [2.018, 3.759, 23.706], [7.269, 1.354, 21.694], [5.441, 9.75, 18.147], [3.773, 6.608, 21.7], [0.257, 1.357, 21.699], [3.995, 8.341, 18.487], [5.518, 5.197, 22.182], [0.262, 9.328, 21.9], [7.268, 6.606, 21.703], [8.567, 9.077, 16.68], [3.764, 9.328, 21.893], [9.013, 3.757, 23.714], [7.798, 0.73, 16.065], [4.214, 1.699, 15.972], [3.766, 7.859, 23.286], [2.075, 9.358, 18.303], [0.265, 7.862, 23.293], [9.015, 5.198, 22.19], [2.073, 0.113, 19.982], [5.516, 1.314, 23.646], [7.265, 7.858, 23.29], [3.764, 1.353, 21.694], [9.007, 0.189, 20.185], [7.267, 9.326, 21.895], [5.516, 6.564, 23.659], [0.285, 1.448, 19.54], [0.263, 2.61, 23.284], [5.578, 5.797, 19.762], [5.516, 10.442, 22.177], [0.267, 6.609, 21.708], [9.013, 9.009, 23.718], [2.013, 10.445, 22.182], [5.512, 3.756, 23.706], [7.489, 6.71, 19.454], [9.324, 2.715, 19.744], [5.332, 2.845, 19.804], [8.992, 5.52, 20.083], [2.013, 1.318, 23.65], [9.013, 10.446, 22.183], [7.468, 2.151, 19.609], [2.018, 5.199, 22.184], [0.055, 8.096, 14.766], [9.011, 1.315, 23.657], [1.939, 2.678, 19.703], [9.344, 5.398, 15.012], [1.081, 7.178, 12.15], [9.989, 7.243, 11.292], [1.982, 5.546, 13.953], [5.86, 0.895, 16.762], [0.817, 2.123, 17.502], [3.728, 2.774, 17.808], [1.86, 3.583, 14.173], [3.597, 5.369, 18.08], [7.236, 3.712, 18.408], [10.36, 0.69, 12.314], [6.675, 4.767, 14.145], [8.731, 6.561, 12.376], [0.899, 7.916, 17.212], [7.281, 0.234, 14.172], [0.689, 6.1, 15.766], [8.092, 5.976, 13.982], [9.055, 2.063, 13.199], [10.497, 9.118, 16.089], [6.985, 8.716, 19.125], [8.764, 9.571, 18.809], [5.582, 0.476, 13.514], [9.873, 9.012, 10.894], [6.043, 8.777, 16.515]]}, "structure_after_r2SCAN": {"cell_angstrom": [10.5, 10.5, 29.0], "elements": "O Si O Si O O Si Si O Si O Si O O O O Si O O O O Si Si O O O Si O O O O O Si O O O O Si O O O O Si O O Si Si Si O O O Si O O Si O O O O O O Si Si O O O O O Si Si Si Si O O O O O Hf O Hf O Hf O O O O Hf O O O Hf O O O Hf Hf O O O O O Hf O O O Hf O O O O O Hf Hf Hf Hf Hf Hf O O Hf O O O O Hf Hf O Hf O O Hf O Hf O O O O Hf Hf Hf O O O O O Ti O O O O Ti O O O O O O O Ho Ti Ho Ti O Ti Ti O O", "tags": "11000111100000111010100001100110101010001001010000001100100111111111110012121112111122121221121111122122122212211212212221221212222211112212121111111111111111111111111", "positions_angstrom": [[4.362, 0.286, 14.67], [6.499, 3.551, 14.912], [5.775, 4.204, 5.543], [0.482, 7.724, 6.186], [7.397, 4.171, 7.553], [2.865, 3.562, 9.919], [5.483, 0.043, 10.727], [4.514, 7.998, 11.745], [7.711, 3.196, 12.025], [7.151, 4.893, 6.106], [1.87, 5.605, 8.422], [2.647, 4.184, 8.432], [4.549, 8.046, 6.444], [10.038, 4.964, 7.418], [6.847, 2.608, 9.618], [7.094, 5.113, 10.22], [6.458, 6.51, 9.798], [0.224, 9.252, 5.642], [7.668, 7.617, 9.646], [6.677, 8.81, 7.557], [5.622, 1.294, 11.709], [1.114, 0.074, 6.095], [10.056, 5.0, 5.787], [2.691, 8.866, 8.348], [0.391, 0.531, 7.463], [3.715, 7.461, 13.045], [3.528, 4.016, 11.334], [0.072, 7.45, 7.762], [1.223, 1.496, 5.314], [10.214, 6.047, 9.932], [7.815, 2.643, 15.293], [8.544, 4.627, 5.282], [2.882, 9.553, 9.78], [0.797, 4.043, 5.306], [2.895, 3.308, 12.66], [3.434, 2.932, 5.598], [6.782, 10.114, 9.889], [5.918, 7.465, 7.075], [4.088, 4.281, 7.697], [10.306, 6.548, 5.304], [0.179, 3.409, 13.824], [8.363, 1.619, 7.648], [0.286, 5.98, 8.442], [3.066, 5.57, 11.456], [2.669, 10.062, 6.148], [7.499, 8.095, 16.32], [9.507, 0.617, 8.27], [7.537, 9.067, 8.903], [5.611, 6.534, 8.368], [2.092, 7.518, 6.134], [8.942, 9.605, 8.375], [4.738, 3.371, 6.5], [5.456, 2.451, 14.212], [9.864, 1.025, 9.796], [7.131, 2.637, 8.038], [1.788, 3.089, 7.56], [2.196, 2.083, 15.202], [5.706, 2.26, 7.271], [6.842, 6.506, 6.138], [5.28, 9.441, 12.027], [4.171, 0.066, 9.798], [0.064, 0.037, 10.906], [6.698, 3.656, 10.868], [5.574, 7.012, 11.07], [5.131, 3.874, 11.297], [3.348, 8.315, 10.696], [1.716, 10.464, 16.333], [1.602, 10.286, 10.391], [0.997, 1.435, 16.12], [2.429, 6.523, 12.586], [1.808, 2.898, 5.922], [3.081, 8.616, 6.782], [2.017, 4.444, 15.996], [2.121, 9.254, 23.69], [7.368, 6.901, 17.408], [5.621, 9.252, 23.686], [5.476, 3.84, 16.159], [0.373, 6.664, 19.534], [1.94, 8.046, 19.589], [3.872, 2.854, 23.252], [2.119, 5.564, 20.044], [3.781, 1.81, 19.547], [7.901, 0.822, 18.086], [9.424, 8.049, 19.217], [3.874, 4.324, 21.862], [7.373, 4.323, 21.871], [5.428, 4.346, 18.186], [2.13, 6.811, 23.635], [0.56, 5.572, 17.89], [0.371, 4.327, 21.874], [7.37, 2.85, 23.257], [7.484, 7.646, 14.799], [5.532, 0.521, 19.925], [9.12, 6.81, 23.642], [3.682, 6.894, 19.54], [2.049, 4.216, 17.981], [3.714, 0.501, 17.877], [0.171, 10.371, 18.339], [10.012, 0.9, 15.578], [2.125, 4.003, 23.682], [7.375, 1.598, 21.671], [5.574, 10.003, 18.169], [3.879, 6.852, 21.676], [0.363, 1.601, 21.676], [4.164, 8.549, 18.45], [5.624, 5.441, 22.159], [0.369, 9.572, 21.877], [7.374, 6.85, 21.68], [8.817, 9.143, 16.646], [3.87, 9.572, 21.87], [9.119, 4.001, 23.69], [7.748, 0.726, 16.021], [4.274, 1.912, 15.91], [3.872, 8.103, 23.263], [2.19, 9.579, 18.268], [0.371, 8.106, 23.27], [9.121, 5.442, 22.166], [2.177, 0.337, 19.974], [5.622, 1.558, 23.622], [7.371, 8.102, 23.266], [3.87, 1.597, 21.671], [9.113, 0.357, 20.163], [7.373, 9.57, 21.872], [5.622, 6.808, 23.636], [0.363, 1.669, 19.513], [0.37, 2.854, 23.26], [5.683, 5.994, 19.742], [5.622, 10.686, 22.153], [0.373, 6.853, 21.685], [9.119, 9.253, 23.694], [2.12, 10.689, 22.159], [5.618, 4.0, 23.683], [7.576, 6.931, 19.436], [9.351, 2.864, 19.712], [5.397, 3.088, 19.767], [9.089, 5.73, 20.062], [2.119, 1.562, 23.627], [9.119, 10.69, 22.16], [7.493, 2.297, 19.535], [2.124, 5.443, 22.16], [0.24, 8.264, 14.654], [9.117, 1.559, 23.633], [2.017, 2.905, 19.66], [9.421, 5.666, 15.168], [1.149, 7.318, 12.036], [10.021, 7.303, 11.255], [1.937, 5.68, 13.872], [5.895, 1.209, 16.824], [0.864, 2.34, 17.472], [3.804, 2.992, 17.766], [1.833, 3.734, 14.126], [3.687, 5.589, 18.034], [7.306, 3.842, 18.318], [10.386, 0.752, 12.315], [6.84, 4.874, 14.115], [8.842, 6.616, 12.42], [1.1, 8.148, 17.096], [7.327, 0.379, 14.054], [0.826, 6.32, 15.738], [8.199, 6.135, 14.041], [9.076, 2.108, 13.206], [10.676, 9.308, 15.964], [7.094, 8.914, 19.136], [8.915, 9.754, 18.771], [5.616, 0.628, 13.457], [9.823, 9.074, 10.915], [6.441, 9.329, 16.438]]}, "notes_on_the_results": {"known_limit": "Where our DFT code holds a lanthanide's 4f shell in the core, it uses pslibrary's PAW files with an added f projector. That projector was set by agreement with VASP, so a repeat in VASP isn't wholly independent. "}, "run_times": ["melt and quench of 2 cells with the learned potential PET-MAD, 64 runs (167 atoms): 1,998 to 6,622 s each on 4 vCPUs (AMD EPYC, Intel Xeon).", "r²SCAN relaxation in our DFT code, 128 runs (167 atoms): 124 to 1,223 s each on 16 vCPUs (AMD EPYC, Intel Xeon).", "HSE06 single point in our DFT code, 4 runs (167 atoms): 518 to 1,206 s each on 16 vCPUs (AMD EPYC, Intel Xeon)."]}